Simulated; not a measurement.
{"formula": "Ba2Mg2As2O", "space_group": "P6_3/mmc", "property": "electric field gradients and quadrupole couplings", "method": {"name": "r²SCAN+rVV10", "program": "dft", "known_error": "In our tests on 74 crystals, 83 quadrupole couplings of various elements lay typically 10% from the measured ones, and within 25% four times in five, though small ones can be far off."}, "notes": ["The gradients are for atoms at rest. Vzz is the tensor's principal value of largest size. A coupling is the size of eQVzz/h, for the isotope's tabulated quadrupole moment Q (Stone, IAEA, INDC(NDS)-0833, 2021). A site's number counts its element's sites in the structure's order.", "The remaining notes are on the crystal's structure and ground state.", "The gap in r²SCAN+rVV10 is typically 20 to 30% too narrow, by our tests."], "structure": {"cell": {"a": 4.533, "c": 19.442}, "sites": [["Ba", "2a", 0, 0, 0], ["Ba", "2b", 0, 0, 0.25], ["Mg", "4f", "1/3", "2/3", 0.1472], ["As", "4f", "1/3", "2/3", 0.6104], ["O", "2c", "1/3", "2/3", 0.25]], "relaxed_in": "r²SCAN+rVV10", "starting_structure": "a calculated one from the Open Quantum Materials Database"}, "values": {"sites": {"Ba1": {"Vzz_1e21_V_per_m2": -2.09, "asymmetry": 0.0, "isotope": "137Ba", "quadrupole_coupling_size_MHz": 11.9, "highest_NQR_line_MHz": 5.97}, "Ba2": {"Vzz_1e21_V_per_m2": 21.7, "asymmetry": 0.0, "isotope": "137Ba", "quadrupole_coupling_size_MHz": 124, "highest_NQR_line_MHz": 61.9}, "Mg": {"Vzz_1e21_V_per_m2": -1.07, "asymmetry": 0.0, "isotope": "25Mg", "quadrupole_coupling_size_MHz": 5.17, "highest_NQR_line_MHz": 1.55}, "As": {"Vzz_1e21_V_per_m2": -5.77, "asymmetry": 0.0, "Vzz_axis": "along c", "isotope": "75As", "quadrupole_coupling_size_MHz": 43.4, "highest_NQR_line_MHz": 21.7}, "O": {"Vzz_1e21_V_per_m2": 3.56, "asymmetry": 0.0, "isotope": "17O", "quadrupole_coupling_size_MHz": 2.2, "highest_NQR_line_MHz": 0.66}}}, "ground_state": {"method": "r²SCAN+rVV10", "program": "dft", "energy_above_hull_meV_per_atom": 67, "magnetic_order": "none"}, "notes_on_the_results": {"notes": ["By Löwdin's projections, As's p orbital along the axis of Vzz holds 1.50 electrons, and the two across it 1.48 each on average. These counts move charge from anions to cations, so they compare only between sites with like neighbours, and to about 0.03 electron. In our tests an imbalance of under 0.2 electron followed the gradient poorly."]}, "run_times": {"this_property": ["r²SCAN+rVV10 single point with electric field gradients (14 atoms, 128 k-points): 18 s on 4 vCPUs (AMD EPYC).", "r²SCAN+rVV10 single point (14 atoms, 128 k-points): 28 s on 4 vCPUs (AMD EPYC).", "Together these used 3.1 vCPU-minutes."]}}